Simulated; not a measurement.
{"formula": "YFe2C2", "space_group": "Fddd", "property": "relaxed structure and formation energy", "method": {"name": "r²SCAN", "program": "dft", "known_error": "On alloys and other crystals with few anions or none in our tests, it missed measured formation enthalpies by 0.05 eV per atom and volumes by 1.5% on average. Its competing phases and elements may have used any of our builds. Put on one zero, their energies agreed within 0.13 meV per atom in nine of ten, but about one magnetic run in fifty ended in another state."}, "notes": ["A learned potential took the relaxation's first steps, and DFT finished it. No distortion of lower symmetry was looked for, except any that an order of spins or orbitals brings, so the crystal may be unstable against one.", "The hull is built from a list of measured and predicted phases of these elements, in the same method. Most of those were relaxed by a learned potential and then loosely by DFT, which in a few left the potential's cell as it was.", "In our tests the cohesive energies of 22 transition metals missed by 0.4 eV per atom on average, and a compound carries its elements' errors in proportion.", "The states at the Fermi level are averaged over about 0.1 eV.", "The formation energy is relative to hcp Y (ferromagnetic in r²SCAN, unlike the real metal; the moments lower that metal by about 40 meV per Y atom), ferromagnetic bcc Fe and graphite.", "Our list of phases has no other structure of this formula, so none was compared.", "r²SCAN puts the magnetic metals Cr, Fe and Co too low in energy beside many of their compounds, so one that has been made can seem unstable, most of all where that element is among its competing phases. In our tests, the formation energies of CoSb, Co₂P, Zr₂Co, HfCo₂, FeGe, FeSi and Cr₃Si lay about 0.1 to 0.2 eV per atom above measured ones, but those of Pt's alloys with Cr or Fe (CrPt₃, FePt, FePt₃ and Fe₃Pt) lay about as far below."], "values": {"formation_energy_eV_per_atom": -0.128, "energy_above_hull_meV_per_atom": 121, "cohesive_energy_eV_per_atom": 5.86, "band_gap_eV": 0.0, "states_at_fermi_level_per_eV_per_atom": 0.61, "unenhanced_sommerfeld_coefficient_mJ_per_K2_per_mol_of_atoms": 1.43, "density_g_per_cm3": 6.75, "volume_Å3_per_atom": 11.05, "magnetic_order": "none", "dimensions_of_bonding": 3, "is_polar": false, "nearest_neighbours_Å": {"Fe–C": 1.88, "Y–C": 2.62}, "neighbours": {"Y": "6 C (2 at 2.62 and 4 at 2.73 Å), 10 Fe (4 at 2.76, 4 at 3.19 and 2 at 3.27 Å) and 4 Y at 3.40 Å [4 more C at 3.34 Å]", "Fe": "4 C (2 at 1.88 and 2 at 1.97 Å), 3 Fe (1 at 2.39 and 2 at 2.57 Å) and 5 Y (2 at 2.76, 2 at 3.19 and 1 at 3.27 Å) [FeC₄ tetrahedron, angles 96 to 124°]", "C": "4 Fe (2 at 1.88 and 2 at 1.97 Å) and 3 Y (1 at 2.62 and 2 at 2.73 Å)"}, "lowest_mixture_of_other_formulas": [{"formula": "Y4C7", "space_group": "P2_1/c", "share_of_atoms": 0.55, "formation_energy_eV_per_atom": -0.451, "structure_is_from": "the Materials Project"}, {"formula": "Fe", "share_of_atoms": 0.4}, {"formula": "C", "share_of_atoms": 0.05}], "energy_above_that_mixture_meV_per_atom": 121}, "structure": {"origin_choice": 2, "cell": {"a": 5.907, "b": 8.37, "c": 8.938}, "sites": [["Y", "8a", 0.125, 0.125, 0.125], ["Fe", "16g", 0.125, 0.125, 0.4911], ["C", "16f", 0.125, 0.4381, 0.125]], "relaxed_in": "r²SCAN", "before_relaxation": {"source": "a calculated one from the Alexandria database", "space_group": "Fddd", "origin_choice": 2, "cell": {"a": 5.934, "b": 8.429, "c": 9.027}, "sites": [["Y", "8a", 0.125, 0.125, 0.125], ["Fe", "16g", 0.125, 0.125, 0.4913], ["C", "16f", 0.125, 0.4385, 0.125]]}}, "notes_on_the_results": {"notes": ["Through its 6 C, Y shares edges with 4 Y and 6 Fe, and corners with 4 Y (Y–C–Y 158°) and 12 Fe. Through its 4 C, Fe shares edges with 3 Y and 3 Fe, and corners with 6 Y and 6 Fe (Fe–C–Fe 124 to 147°).", "The relaxed crystal is itself among the listed phases, one from Alexandria.", "No lower state came from starting with parallel or opposed spins."]}, "run_times": {"relaxation_and_ground_state": ["The learned potential PET-OMat, first guess at the structure, which DFT may not use (10 atoms): 9 s on 4 vCPUs (Intel Xeon).", "r²SCAN single point, 6 runs (10 atoms): from 9 s (8×8×8 k-mesh, light settings) to 26 s (360 k-points, spin-polarised, light settings) on 4 vCPUs (AMD EPYC), summing to 1.9 min.", "r²SCAN single point, 13 runs (spin-polarised, light settings): from 7 s (10 atoms, 8×8×8 k-mesh) to 36 s (20 atoms, 256 k-points) on 16 vCPUs (AMD EPYC), summing to 4.1 min.", "r²SCAN relaxation, 5 runs (10 atoms): from 12 s (360 k-points, 6 steps) to 42 s (288 k-points, spin-polarised, 10 steps) on 16 vCPUs (AMD EPYC), summing to 2.3 min.", "r²SCAN single point with band energies (10 atoms, 8×8×8 k-mesh, bands at 367 k-points): 9 s on 16 vCPUs (AMD EPYC).", "Together these used 1.9 vCPU-hours."]}}